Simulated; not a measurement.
{"formula": "Ca3Al2Sn3", "space_group": "Pnma", "property": "band gap", "method": {"name": "HSE06, without phonons or spin–orbit coupling, but for the values that name the coupling", "program": "dft", "known_error": "In our tests HSE06 closed several narrow gaps, of up to 0.3 eV, and an optical one of 0.75 eV. A zero can also be false where the real crystal has a lower symmetry."}, "values": {"band_gap_eV": 0.0, "band_gap_with_spin_orbit_eV": 0.0}, "structure": {"cell": {"a": 11.992, "b": 4.614, "c": 15.549}, "sites": [["Ca", "4c", 0.1068, 0.25, 0.0665], ["Ca", "4c", 0.3742, 0.25, 0.2044], ["Ca", "4c", 0.3958, 0.25, 0.9355], ["Al", "4c", 0.3173, 0.25, 0.4132], ["Al", "4c", 0.3498, 0.25, 0.7032], ["Sn", "4c", 0.071, 0.25, 0.8591], ["Sn", "4c", 0.1376, 0.25, 0.2976], ["Sn", "4c", 0.1917, 0.25, 0.5652]], "relaxed_in": "r²SCAN", "starting_structure": "a guess, made by putting other elements into another crystal's structure, and relaxing or resizing it with learned potentials"}, "ground_state": {"method": "r²SCAN", "program": "dft", "energy_above_hull_meV_per_atom": 0, "band_gap_eV": 0.0, "band_gap_with_spin_orbit_eV": 0.0, "magnetic_order": "none"}, "notes_on_the_results": {"notes": ["The valence and conduction bands overlap, by at least 0.21 eV.", "When HSE06 is made self-consistent with spin–orbit coupling, any gap is still under 0.05 eV."]}, "run_times": {"this_property": ["HSE06 single point with band energies, 2 runs (32 atoms, bands at 10 k-points): 64 s (12 k-points) and 95 s (10 k-points) on 32 vCPUs (Intel Xeon).", "HSE06+SOC single point with band energies (32 atoms, 12 k-points, bands at 3 k-points): 23 min on 8 vCPUs (Intel Xeon).", "Together these used 4.5 vCPU-hours."]}}